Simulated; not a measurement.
{"formula": "LiNiGeO4", "space_group": "Imma", "property": "magnetic ordering temperature, exchange couplings and magnons", "method": {"name": "r²SCAN+U (U = 2.4 eV on Ni) fit to collinear orders' energies, with a classical Monte Carlo", "program": "The DFT code and UppASD 6.0.2", "known_error": "On oxides and fluorides with a U it was mostly too low, and came within a quarter of the measured ordering temperature for 7 of 9 in our first test but only 1 of 11 in a second, where it gave 0.1 to 2 times the measured one, and it was far too high for a ferromagnetic iodide."}, "notes": ["The couplings are from the energies of collinear orders, with the relaxed crystal held. 15 runs were made, in cells of up to 28 atoms. The k-meshes have 64 to 125 points.", "The Curie–Weiss temperature is much rougher than an ordering temperature, and can have the wrong sign where couplings compete.", "A coupling's neighbours are the number of such pairs that an atom of its first site has, on average.", "With the same couplings, quantum spins S would have mean-field and Curie–Weiss temperatures (S + 1)/S times as large as these classical ones.", "With a U the couplings and magnons may still be too strong. Classical spins order too low, which can hide that in the temperature.", "The remaining notes are on the crystal's structure and ground state.", "In our tests on oxides, the gap in r²SCAN with a U missed measured ones by 0.5 eV on average, and was about as often too wide as too narrow.", "r²SCAN+U can choose the wrong magnetic order, or give one to a crystal that really has none."], "values": {"curie_temperature_K": 50, "mean_field_temperature_K": 63, "curie_weiss_temperature_K": 63, "model_keeps_the_order": true, "magnon_bandwidth_meV": 61, "spin_wave_stiffness_meV_Å2": 141, "exchange_stiffness_pJ_per_m": 0.84, "mean_spins_with_what_they_induce_μB": {"Ni": 1.0}, "chief_couplings": [{"pair": "Ni–Ni", "distance_Å": 2.82, "neighbours": 2, "J_meV": 1.86}, {"pair": "Ni–Ni", "distance_Å": 5.08, "neighbours": 4, "J_meV": 0.27}, {"pair": "Ni–Ni", "distance_Å": 5.81, "neighbours": 4, "J_meV": 2.63}, {"pair": "Ni–Ni", "distance_Å": 5.81, "neighbours": 4, "J_meV": 0.27}]}, "structure": {"cell": {"a": 5.635, "b": 5.635, "c": 8.465}, "sites": [["Li", "4e", 0, 0.25, 0.6191], ["Ni", "4a", 0, 0, 0], ["Ge", "4c", 0.25, 0.25, 0.25], ["O", "8h", 0, 0.0261, 0.2487], ["O", "8i", 0.2237, 0.25, 0.0231]], "relaxed_in": "r²SCAN+U (U = 2.4 eV on Ni)", "starting_structure": "a calculated one, made by putting other elements into a structure from the Materials Project or the Crystallography Open Database and relaxing it with the learned potential PET-OMat"}, "ground_state": {"method": "r²SCAN+U", "program": "dft", "energy_above_hull_meV_per_atom": 7, "magnetic_order": "ferromagnetic"}, "notes_on_the_results": {"notes": ["They are fitted to E = −Σ J e·e over pairs of unit vectors, so a positive J favours parallel spins. There are 7 couplings, out to 6.3 Å, which take in those of longer bonds. Of the couplings, 3 are too small to tell from none, and taken as none. The fit misses the energies by 0.06 meV per spin, where those energies span 15 meV per spin.", "All of one atom's couplings add up to: Ni +16.4 meV.", "In the model this order is stable against every small turn, so no spiral, canting or other order lies lower.", "The magnons are from linear spin-wave theory without anisotropy. Their stiffness is the geometric mean of three principal values that run from 100 to 230 meV Å²."]}, "run_times": {"this_property": ["r²SCAN+U single point, 2 runs (14 atoms, 5×5×5 k-mesh, spin-polarised): 17 to 23 s each on 4 vCPUs (Intel Xeon).", "r²SCAN+U single point, 13 runs (28 atoms, spin-polarised): from 11 s to 32 s (both of those: 64 k-points) on 16 vCPUs (Intel Xeon), summing to 4.1 min.", "UppASD, classical Heisenberg Monte Carlo temperature scan with the model's ground state and spin waves (2 spins and 14 couplings per cell, supercells of some thousands of spins): 17 s on 16 vCPUs (AMD EPYC).", "Together these used 72 vCPU-minutes."]}}